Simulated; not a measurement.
{"formula": "Rb3Cd2Cl7", "space_group": "I4/mmm", "property": "electronic permittivity and Born charges", "method": {"name": "HSE06 perturbation theory, with the ions held, on the structure from r²SCAN+rVV10", "program": "dft", "known_error": "In our tests of HSE06 on 19 crystals without moments, the electronic permittivity was typically 2% from the measured one, and at worst 35% too low."}, "notes": ["The indices and the reflectance, at normal incidence, hold well below the gap and above the vibrations, and the polarisability is by Clausius and Mossotti's relation. A single permittivity is a mean over directions, and the single index and the reflectance follow from the mean electronic permittivity. The principal indices are listed lowest first, and the birefringence is their spread.", "Tensors have x along a and y in the plane of a and b, and a Born tensor is that of the atom at its site's listed position, with a row for each direction of the field. An element's sites are numbered in the structure's order.", "The structure's stability wasn't tested in HSE06.", "The remaining notes are on the crystal's structure and ground state.", "The gap of a halide in r²SCAN+rVV10 is typically 25 to 35% too narrow, by our tests."], "caution": "Some of these results are doubtful; see the notes after them.", "values": {"electronic_permittivity": 2.77, "refractive_index": 1.66, "principal_refractive_indices": [1.654, 1.668, 1.668], "birefringence": 0.014, "reflectance_below_the_gap": 0.062, "electronic_polarisability_Å3_per_formula_unit": 31.2, "electronic_permittivity_tensor": [[2.78, 0, 0], [0, 2.78, 0], [0, 0, 2.73]], "born_charges_e": [{"site": "Rb1", "mean": 1.24, "tensor": [[1.29, 0, 0], [0, 1.29, 0], [0, 0, 1.15]]}, {"site": "Rb2", "mean": 1.25, "tensor": [[1.2, 0, 0], [0, 1.2, 0], [0, 0, 1.34]]}, {"site": "Cd", "mean": 2.55, "tensor": [[2.63, 0, 0], [0, 2.63, 0], [0, 0, 2.39]]}, {"site": "Cl1", "mean": -1.26, "tensor": [[-0.9, 0, 0], [0, -0.9, 0], [0, 0, -1.99]]}, {"site": "Cl2", "mean": -1.22, "tensor": [[-0.97, 0, 0], [0, -0.97, 0], [0, 0, -1.72]]}, {"site": "Cl3", "mean": -1.28, "tensor": [[-2.11, 0, 0], [0, -0.94, 0], [0, 0, -0.8]]}]}, "structure": {"cell": {"a": 5.178, "c": 26.273}, "sites": [["Rb", "2a", 0, 0, 0], ["Rb", "4e", 0, 0, 0.18], ["Cd", "4e", 0, 0, 0.3999], ["Cl", "2b", 0, 0, 0.5], ["Cl", "4e", 0, 0, 0.3024], ["Cl", "8g", 0, 0.5, 0.095]], "relaxed_in": "r²SCAN+rVV10", "starting_structure": "a calculated one from the Materials Cloud three-dimensional crystals database, as copied in the data set Massive Atomic Diversity"}, "ground_state": {"method": "r²SCAN+rVV10", "program": "dft", "energy_above_hull_meV_per_atom": 15, "magnetic_order": "none"}, "notes_on_the_results": {"notes": ["Those differ slightly, which adds to the error of any difference between the runs, and can by itself fail a check.", "The field's k-mesh was a little too coarse. So HSE06's response is corrected by two thirds of the change that r²SCAN shows from that mesh to a converged one, since HSE06's electronic permittivity changed by about that share in our tests. Uncorrected, the mean electronic permittivity is 2.74."]}, "run_times": {"this_property": ["HSE06 single point (12 atoms, 9 k-points): 8 s on 16 vCPUs (AMD EPYC).", "HSE06 DFPT permittivity and Born charges with their ground state (12 atoms, 9 k-points): 5.0 min on 16 vCPUs (AMD EPYC).", "r²SCAN DFPT permittivity and Born charges with their ground state (12 atoms, 9 k-points): 58 s on 4 vCPUs (AMD EPYC).", "r²SCAN DFPT permittivity and Born charges with their ground state (12 atoms, 25 k-points, further k-points of its own for the field's response): 47 s on 4 vCPUs (AMD EPYC).", "Together these used 89 vCPU-minutes."]}}